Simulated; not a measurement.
{"formula": "KBiCd2F8", "space_group": "Pmmm", "property": "Bader charges", "method": {"name": "r²SCAN, with Bader's analysis of the density", "program": "our DFT code", "known_error": "In our tests on over 100 crystals, our DFT code's and VASP's mean charges of an element differed by 0.01 e in the median, and by about 0.3 e at most, in perchlorates, where our DFT code's match a calculation with all the electrons."}, "notes": ["A Bader charge is not an oxidation state: in a salt it's usually smaller, and in an alloy it also counts how the atoms share the space.", "Our own script averages the atoms' charges, and gives any maximum of the density on a bond between two like atoms of a non-metal or metalloid to those atoms.", "The values leave out spin–orbit coupling.", "The remaining notes are on the crystal's structure and ground state.", "Without spin–orbit coupling, the gap in r²SCAN of a compound of Pb, Bi or Po can be far wider than the real one, as it is in PbTe and Bi₂Te₃.", "With spin–orbit coupling a gap in r²SCAN is usually too narrow, so it needn't be nearer the real one than the gap without."], "structure": {"cell": {"a": 3.977, "b": 5.659, "c": 7.794}, "sites": [["K", "1a", 0, 0, 0], ["Bi", "1c", 0, 0, 0.5], ["Cd", "2t", 0.5, 0.5, 0.2357], ["F", "2o", 0.5, 0.2756, 0], ["F", "2p", 0.5, 0.2433, 0.5], ["F", "4u", 0, 0.2681, 0.2749]], "relaxed_in": "r²SCAN", "starting_structure": "a calculated one from the Alexandria database"}, "values": {"mean_charges_e": {"K": 0.88, "Bi": 2.27, "Cd": 1.53, "F": -0.78}, "mean_basin_volumes_Å3": {"K": 16.6, "Bi": 16.5, "Cd": 14.6, "F": 14.0}}, "ground_state": {"method": "r²SCAN", "program": "our DFT code", "energy_above_hull_meV_per_atom": 60, "magnetic_order": "none"}, "run_times": {"this_property": ["Our DFT code, r²SCAN single point with Bader charges (12 atoms, 210 k-points): 26 s on 4 vCPUs (Intel Xeon)."]}}